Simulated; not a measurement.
{"formula": "Ba5Ta4O15", "space_group": "P-3m1", "property": "relaxed structure and ground state", "method": {"name": "B3LYP", "program": "dft", "in_general": "The crystal is relaxed with density functional theory in a plane-wave PAW code, using B3LYP, a hybrid functional that was fitted to molecules, with a fifth of exact exchange, with spin. DFT starts from a learned potential's guess (PET-MAD or PET-OMat) where that lies near the starting structure, and from the starting structure too where the guess goes far. A few collinear magnetic orders are tried wherever a moment survives, and the relaxation keeps the starting symmetry unless such an order lowers it. All this is at 0 K, for perfectly ordered crystals, without zero-point energy, spin–orbit coupling, a Hubbard U or long-range dispersion forces. Here r²SCAN relaxes each crystal first and searches its magnetic orders. B3LYP then relaxes it again on a coarser k-mesh, and its energy is corrected to the usual mesh by the change that r²SCAN shows between the two. In HSE06, where we tested it, that leaves an error of about 2 meV per atom in an insulator, and up to 20 in a metal. Where both functionals give a crystal no moments and a gap of over 0.15 eV, and r²SCAN shows that the coarser mesh displaces its structure, that is corrected in the same way."}, "values": {"volume_Å3_per_atom": 14.84, "density_g_per_cm3": 7.7, "formation_energy_eV_per_atom": -3.294, "band_gap_eV": 4.96, "least_direct_gap_eV": 4.99, "magnetic_order": "none"}, "structure": {"cell": {"a": 5.853, "c": 12.004}, "sites": [["Ba", "1a", 0, 0, 0], ["Ba", "2d", "1/3", "2/3", 0.2112], ["Ba", "2d", "1/3", "2/3", 0.5651], ["Ta", "2c", 0, 0, 0.3118], ["Ta", "2d", "1/3", "2/3", 0.8968], ["O", "3e", 0.5, 0, 0], ["O", "6i", 0.162, 0.838, 0.3838], ["O", "6i", 0.1696, 0.8304, 0.8108]], "relaxed_in": "B3LYP", "starting_structure": "a measured one from the Crystallography Open Database", "before_relaxation": {"space_group": "P-3m1", "cell": {"a": 5.789, "c": 11.82}, "sites": [["Ba", "1a", 0, 0, 0], ["Ba", "2d", "1/3", "2/3", 0.2128], ["Ba", "2d", "1/3", "2/3", 0.5696], ["Ta", "2c", 0, 0, 0.3141], ["Ta", "2d", "1/3", "2/3", 0.8971], ["O", "3e", 0.5, 0, 0], ["O", "6i", 0.1641, 0.8359, 0.3841], ["O", "6i", 0.1679, 0.8321, 0.8078]]}}, "measured": ["Measured at 298 K: a = 5.789 Å and c = 11.820 Å (Hojamberdiev et al., Dalton Transactions, 2016; COD 7039792). The relaxed volume is 3.8% larger. In the measured cell, the relaxed fractional coordinates put every atom within 0.06 Å of its measured place."], "notes_on_the_results": {"notes": ["Relaxed Ba₅Ta₄O₁₅: space group P-3m1, 24 atoms in the primitive cell, 14.84 Å³ per atom, 7.70 g/cm³", "Neighbours: Ba1 and Ba2 have 12 O at 2.70 to 3.05 Å [BaO₁₂ cuboctahedron]. Ba3 has 12 O (3 at 2.79, 6 at 2.99 and 3 at 3.38 Å) [BaO₁₂ anticuboctahedron]. Ta1 has 6 O (3 at 1.86 and 3 at 2.26 Å) [TaO₆ octahedron, uneven bonds, angles 82 to 100°]. Ta2 has 6 O (3 at 1.95 and 3 at 2.09 Å) [TaO₆ octahedron, angles 88 to 95°]. O1 has 2 Ta at 2.09 Å (180° apart) and 4 Ba (2 at 2.93 and 2 at 3.05 Å). O2 has 1 Ta at 1.86 Å and 4 Ba (1 at 2.70, 1 at 2.79 and 2 at 2.99 Å). O3 has 2 Ta at 1.95 and 2.26 Å (171° apart) and 4 Ba (1 at 2.85, 2 at 2.94 and 1 at 3.38 Å). The shortest Ba–Ta distance is 3.59 Å and Ba–Ba 3.72 Å.", "Formation energy: −3.294 eV per atom, from bcc Ba (space group Im-3m), bcc Ta (space group Im-3m) and O₂ molecules.", "Magnetism: no moments.", "r²SCAN had relaxed the crystal to 14.38 Å³ per atom.", "Band gap (B3LYP): 4.96 eV, indirect, from A to Γ. At their nearest, the two edges' k-points lie 0.26 Å⁻¹ apart. The least direct gap is 4.99 eV, at A. On this structure r²SCAN's gap is 3.67 eV, and its least direct gap is 3.70 eV."]}, "run_times": {"this_calculation": ["r²SCAN single point, 3 runs (24 atoms): from 7 s (9 k-points) to 12 s (144 k-points) on 4 vCPUs (AMD EPYC), summing to 29 s.", "r²SCAN single point (24 atoms, 196 k-points): 5 s on 16 vCPUs (AMD EPYC).", "r²SCAN relaxation (24 atoms, 36 k-points, 5 steps): 6 s on 16 vCPUs (AMD EPYC).", "B3LYP relaxation (24 atoms, 9 k-points, 7 steps): 29 s on 16 vCPUs (AMD EPYC).", "r²SCAN single point with band energies (24 atoms, 36 k-points, bands at 47 k-points): 8 s on 16 vCPUs (AMD EPYC).", "r²SCAN single point with band energies (24 atoms, 36 k-points, bands at 9 k-points): 8 s on 4 vCPUs (AMD EPYC).", "B3LYP single point with band energies (24 atoms, 36 k-points, bands at 1 k-point): 28 s on 16 vCPUs (AMD EPYC).", "Together these used 23 vCPU-minutes."]}}